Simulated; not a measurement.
{"formula": "Cs4MoF7", "space_group": "C2/m", "property": "refractive index and optical absorption", "method": {"name": "r²SCAN+U by independent particles, moved to HSE06's gap, without excitons, local fields, phonons or spin–orbit coupling", "program": "dft", "known_error": "We have no test on magnets, and in our tests on 54 other crystals with direct gaps over 1.2 eV, it missed the refractive index measured below the gap by 3% on average."}, "notes": ["In a magnet one shift for all transitions is crude, and those within an ion's own shell, which colour many such crystals, are missing.", "The onsets share the error of HSE06's gap. In our one test on a magnet of a 4d or 5d metal HSE06's gap was about 2 eV wider than the measured one, and in 44 magnetic insulators of 3d metals it missed by 0.7 eV on average.", "The remaining notes are on the crystal's structure and ground state.", "The gap in r²SCAN+U may be too narrow, but a U on Mo or W can also open a gap in a crystal that is really a metal.", "r²SCAN+U can choose the wrong magnetic order, or give one to a crystal that really has none."], "caution": "Some of these results are doubtful; see the notes after them.", "values": {"refractive_index_at_long_wavelengths": 1.52, "electronic_permittivity": 2.3, "refractive_index_at_589_nm": 1.53, "birefringence_at_long_wavelengths": 0.009, "birefringence_at_589_nm": 0.009, "abbe_number": 57, "onset_of_direct_absorption_at_1_per_μm_eV": 5.03, "onset_above_band_gap_eV": 1.11, "onset_of_direct_absorption_at_10_per_μm_eV": 5.08, "direct_absorption_at_589_nm_per_μm": 0, "efficiency_of_an_ideal_solar_cell_0.5_μm_thick_by_direct_absorption_percent": 0.0}, "structure": {"cell": {"a": 15.963, "b": 4.234, "c": 10.618, "beta": 121.39}, "sites": [["Cs", "4i", 0.2523, 0, 0.8193], ["Cs", "4i", 0.4638, 0, 0.6652], ["Mo", "2a", 0, 0, 0], ["F", "2b", 0, 0.5, 0], ["F", "4i", 0.0968, 0, 0.9268], ["F", "4i", 0.1143, 0, 0.2148], ["F", "4i", 0.3695, 0, 0.3563]], "relaxed_in": "r²SCAN+U (U = 2.7 eV on Mo)", "starting_structure": "a calculated one from the Alexandria database"}, "ground_state": {"method": "r²SCAN+U", "program": "dft", "energy_above_hull_meV_per_atom": 41, "magnetic_order": "antiferromagnetic"}, "notes_on_the_results": {"notes": ["Every transition is moved down by 0.06 eV, which makes the least direct gap 3.92 eV, as in HSE06. That is also its band gap.", "The transition across r²SCAN+U's least direct gap is forbidden or nearly so: its Kane energy 2|p|²/m is under 0.01 eV. No transition at that point up to 3.0 eV higher has a mean Kane energy of 1 eV.", "Direct absorption that is under 1 per μm, but can still matter in a thick piece, begins at the least direct gap of 3.92 eV.", "Some polarisation reaches 1 per μm at 5.02 eV, but from 5.18 to 5.80 eV none does, and only at 5.89 eV do they all. The first polarisation lies along b and the last at 45° from c, 89° apart. In between, the strongest absorption falls back to 0.13 per μm, at 5.21 eV.", "Up to 11 eV, the mean ε₂, smoothed by 0.1 eV, has peaks of 0.21 at 5.1 eV, 1.5 at 8.2 eV, 2.0 at 9.2 eV and 2.1 at 9.6 eV.", "A weaker band lies below the main absorption, and the onset at 1 per μm may be either's."]}, "run_times": {"this_property": ["HSE06 single point with band energies (24 atoms, 12 k-points, bands at 6 k-points, spin-polarised): 38 s on 32 vCPUs (AMD EPYC).", "PBEsol+U single point (24 atoms, 8 k-points, spin-polarised): 12 s on 4 vCPUs (AMD EPYC).", "HSE06 single point (24 atoms, 12 k-points, spin-polarised): 42 s on 32 vCPUs (Intel Xeon).", "r²SCAN+U single point with independent-particle optics (24 atoms, 72 k-points, 220 bands, k·p interpolation between the k-points, spin-polarised): 3.1 min on 16 vCPUs (AMD EPYC).", "r²SCAN+U single point with independent-particle optics (24 atoms, 72 k-points, 1 k-point for the optics, 66 empty bands, spin-polarised): 62 s on 16 vCPUs (AMD EPYC).", "Together these used 1.8 vCPU-hours."]}}